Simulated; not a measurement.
{"formula": "MoO3", "space_group": "P2_1/c", "property": "Seebeck coefficient against doping and temperature", "of": {"carriers": "holes"}, "method": {"name": "Boltzmann equation at a constant relaxation time, on r²SCAN's bands with spin–orbit coupling", "program": "The DFT code and BoltzTraP2 26.3.1"}, "notes": ["BoltzTraP2 interpolated the bands from 587 k-points that symmetry leaves distinct, and misses further points near the edges by about 1 meV.", "Each mass is that of one parabolic band with as many holes and the same conductivity or Seebeck coefficient.", "The values without an axis are for grains of all orientations side by side. In so low a symmetry the axes are the conductivity's principal ones, which are found anew at each doping and temperature.", "While one sign of carrier conducts, the coefficient depends on how the relaxation time changes with energy, and not on its length. The second set of values has scattering in proportion to the density of states, which in doped crystals missed measurements by more, nearly always falling short, and sometimes had the wrong sign.", "Doping only moves the Fermi level in the static crystal's bands, which is crude at 10²¹ per cm³. Phonon drag and polarons are left out, and whether the crystal can be so doped or so heated isn't calculated.", "The remaining notes are on the crystal's structure and ground state.", "A crystal with this formula and space group has been made, but this one began from another, predicted structure, and needn't have the same arrangement of atoms.", "The gap in r²SCAN is typically 20 to 30% too narrow, by our tests."], "caution": "Some of these results are doubtful; see the notes after them.", "values": {"net_doping_per_cm3": [1e+18, 1e+19, 1e+20, 1e+21], "seebeck_coefficient_microvolt_per_K": {"300 K": [759, 561, 363, 170], "600 K": [818, 619, 421, 222], "900 K": [848, 650, 451, 252]}, "seebeck_coefficient_with_scattering_by_density_of_states_microvolt_per_K": {"300 K": [690, 493, 305, 158], "600 K": [798, 600, 402, 210], "900 K": [831, 633, 435, 237]}, "seebeck_coefficient_by_axis_microvolt_per_K": {"best conducting": {"300 K": [760, 561, 364, 168], "600 K": [818, 620, 422, 223], "900 K": [851, 653, 454, 256]}, "second": {"300 K": [748, 550, 354, 163], "600 K": [815, 616, 418, 221], "900 K": [850, 652, 454, 256]}, "third": {"300 K": [774, 576, 378, 184], "600 K": [820, 622, 423, 221], "900 K": [841, 643, 444, 243]}}, "conductivity_over_relaxation_time_1e18_per_ohm_m_s": {"300 K": [0.01, 0.1, 1.0, 10], "600 K": [0.01, 0.1, 1.0, 10], "900 K": [0.0099, 0.099, 0.99, 9.8]}, "conductivity_over_relaxation_time_by_axis_1e18_per_ohm_m_s": {"best conducting": {"300 K": [0.012, 0.12, 1.2, 12], "600 K": [0.012, 0.12, 1.2, 12], "900 K": [0.011, 0.11, 1.1, 11]}, "second": {"300 K": [0.012, 0.12, 1.2, 11], "600 K": [0.011, 0.11, 1.1, 11], "900 K": [0.011, 0.11, 1.1, 10]}, "third": {"300 K": [0.0076, 0.077, 0.77, 8.1], "600 K": [0.0083, 0.083, 0.83, 8.4], "900 K": [0.0078, 0.078, 0.78, 7.7]}}, "fermi_level_below_the_valence_band_top_eV": {"300 K": [-0.15, -0.09, -0.03, 0.04], "600 K": [-0.36, -0.24, -0.12, 0.01], "900 K": [-0.59, -0.41, -0.23, -0.04]}, "conductivity_mass_in_electron_masses": {"300 K": [2.7, 2.7, 2.7, 2.7], "600 K": [2.7, 2.7, 2.7, 2.7], "900 K": [2.9, 2.9, 2.9, 2.9]}, "seebeck_mass_in_electron_masses": {"300 K": [7.8, 7.8, 7.8, 7.4], "600 K": [6.1, 6.2, 6.1, 5.8], "900 K": [5.2, 5.2, 5.2, 5.0]}, "highest_power_factor_over_relaxation_time_1e10_W_per_m_K2_s": {"300 K": 30, "600 K": 51, "900 K": 62}, "doping_at_that_power_factor_per_cm3": {"300 K": 1e+21, "600 K": 1e+21, "900 K": 1e+21}, "seebeck_coefficient_at_that_power_factor_microvolt_per_K": {"300 K": 170, "600 K": 222, "900 K": 252}, "gap_of_these_bands_eV": 2.13}, "structure": {"cell": {"a": 5.53, "b": 5.484, "c": 7.183, "beta": 91.26}, "sites": [["Mo", "4e", 0.2437, 0.1665, 0.2411], ["O", "4e", 0.0238, 0.505, 0.2846], ["O", "4e", 0.2537, 0.1884, 0.5033], ["O", "4e", 0.4597, 0.5574, 0.7151]], "relaxed_in": "r²SCAN", "starting_structure": "a guess, made by putting other elements into another crystal's structure, and relaxing or resizing it with learned potentials"}, "ground_state": {"method": "r²SCAN", "program": "dft", "energy_above_hull_meV_per_atom": 0, "magnetic_order": "none"}, "notes_on_the_results": {"notes": ["The bands have a gap of 2.13 eV, against a gap of 2.15 eV without spin–orbit coupling.", "Within 0.3 eV of their top, the valence bands have maxima at Γ (one valley), at the zone-boundary point k = (0.5, 0.5, 0) (one valley, shared by 2 bands, 0.03 eV lower) and at a point near k = (0.03, 0, 0.27) (2 valleys, 0.17 eV lower). Here k is in the reciprocal axes of the conventional cell. Valleys with a barrier of under 15 meV between them count as one.", "The highest power factor is sought among the dopings of 10¹⁷ to 10²¹ per cm³ that give the coefficient the carriers' own sign, and leave the Fermi level within 0.5 eV of the gap. At 300, 600 and 900 K it is still rising at one of those limits."], "on_the_method": {"known_error": "In our only tests with gaps over 1 eV in r²SCAN, on three oxides and TiCoSb, whose gaps reach 2.2 eV, it fell short of all 14 measured coefficients, typically by a third."}}, "run_times": {"this_property": ["r²SCAN+SOC single point with band energies, 4 runs (16 atoms, 48 k-points): from 23 s (bands at 63 k-points) to 50 s (bands at 266 k-points) on 16 vCPUs (AMD EPYC), summing to 2.3 min.", "BoltzTraP2, band interpolation and Boltzmann transport (16 atoms, 16 bands, 587 irreducible k-points): 8 s on 4 vCPUs (AMD EPYC).", "BoltzTraP2, band interpolation and search for valleys (16 atoms, 16 bands, 587 irreducible k-points): 5 s on 4 vCPUs (AMD EPYC).", "Together these used 37 vCPU-minutes."]}}